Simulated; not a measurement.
{"formula": "MgPd4Ag4", "space_group": "I4/mmm", "property": "electric field gradients and quadrupole couplings", "method": {"name": "r²SCAN", "program": "our DFT code", "known_error": "In our tests on 74 crystals, 83 quadrupole couplings of various elements lay typically 10% from the measured ones, and within 25% four times in five, though small ones can be far off."}, "notes": ["The gradients are for atoms at rest. Vzz is the tensor's principal value of largest size. A coupling is the size of eQVzz/h, for the isotope's tabulated quadrupole moment Q (Stone, IAEA, INDC(NDS)-0833, 2021).", "The gradient at Pd is what is left of large parts that cancel. In our repeats of gradients over 0.3 × 10²¹ V/m² that passed our other checks, our DFT code's and VASP's sizes differed by over a quarter at 3 of 36 sites of Pd and 12 of 55 of Pt."], "caution": "Some of these results are doubtful; see the notes after them.", "values": {"sites": {"Mg": {"Vzz_1e21_V_per_m2": 0.68, "asymmetry": 0.0, "Vzz_axis": "along c", "isotope": "25Mg", "quadrupole_coupling_size_MHz": 3.29, "highest_NQR_line_MHz": 0.987}, "Pd": {"Vzz_1e21_V_per_m2": 3.0, "asymmetry": 0.33, "isotope": "105Pd", "quadrupole_coupling_size_MHz": 47.9, "highest_NQR_line_MHz": 14.1}, "Ag": {"Vzz_1e21_V_per_m2": -3.98, "asymmetry": 0.77}}}, "structure": {"cell": {"a": 8.403, "c": 4.086}, "sites": [["Mg", "2a", 0, 0, 0], ["Pd", "8i", 0.3332, 0, 0], ["Ag", "8h", 0.3323, 0.3323, 0]], "relaxed_in": "r²SCAN", "starting_structure": "a calculated one from the Alexandria database"}, "ground_state": {"method": "r²SCAN", "program": "our DFT code", "energy_above_hull_meV_per_atom": 55, "magnetic_order": "none"}, "notes_on_the_results": {"notes": ["At Pd and Ag, a coarser mesh of k-points may change the gradient by up to a quarter, or by 0.04 × 10²¹ V/m² where it is small."]}, "run_times": {"this_property": ["Our DFT code, r²SCAN single point with electric field gradients (9 atoms, 2,880 k-points): 21 s on 16 vCPUs (AMD EPYC).", "Our DFT code, r²SCAN single point with electric field gradients (9 atoms, 1,296 k-points): 36 s on 4 vCPUs (AMD EPYC).", "Together these used 8.0 vCPU-minutes."]}}